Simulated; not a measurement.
{"formula": "Ir2Cu3Zn4", "space_group": "C2/m", "property": "relaxed structure and formation energy", "method": {"name": "r²SCAN", "program": "dft", "known_error": "On alloys and other crystals with few anions or none in our tests, it missed measured formation enthalpies by 0.05 eV per atom and volumes by 1.5% on average. Its competing phases and elements may have used any of our builds. Put on one zero, their energies agreed within 0.13 meV per atom in nine of ten, but about one magnetic run in fifty ended in another state."}, "notes": ["A learned potential took the relaxation's first steps, and DFT finished it. No distortion of lower symmetry was looked for, except any that an order of spins or orbitals brings, so the crystal may be unstable against one.", "The values with spin–orbit coupling rest on a further run, with no atom moved. All the others leave it out.", "The hull is built from a list of measured and predicted phases of these elements, in the same method. Most of those were relaxed by a learned potential and then loosely by DFT, which in a few left the potential's cell as it was.", "In our tests the cohesive energies of 22 transition metals missed by 0.4 eV per atom on average, and a compound carries its elements' errors in proportion.", "The states at the Fermi level are averaged over about 0.1 eV.", "A label such as Cu1 counts that element's sites, in the structure's order.", "The formation energy is relative to fcc Ir, fcc Cu and hcp Zn.", "Our list of phases has no other structure of this formula, so none was compared."], "structure": {"cell": {"a": 7.881, "b": 3.859, "c": 7.867, "beta": 102.65}, "sites": [["Ir", "4i", 0.3344, 0, 0.7795], ["Cu", "2a", 0, 0, 0], ["Cu", "4i", 0.3325, 0, 0.442], ["Zn", "4i", 0.0043, 0, 0.3366], ["Zn", "4i", 0.3327, 0, 0.111]], "relaxed_in": "r²SCAN", "before_relaxation": {"source": "a calculated one from the Alexandria database", "space_group": "C2/m", "cell": {"a": 8.006, "b": 3.903, "c": 7.965, "beta": 102.66}, "sites": [["Ir", "4i", 0.3352, 0, 0.7796], ["Cu", "2a", 0, 0, 0], ["Cu", "4i", 0.3316, 0, 0.4415], ["Zn", "4i", 0.0034, 0, 0.3358], ["Zn", "4i", 0.3327, 0, 0.1109]]}}, "values": {"formation_energy_eV_per_atom": -0.148, "energy_above_hull_meV_per_atom": 57, "cohesive_energy_eV_per_atom": 3.68, "band_gap_eV": 0.0, "states_at_fermi_level_per_eV_per_atom": 0.33, "unenhanced_sommerfeld_coefficient_mJ_per_K2_per_mol_of_atoms": 0.77, "density_g_per_cm3": 11.9, "volume_Å3_per_atom": 12.97, "magnetic_order": "none", "formation_energy_with_spin_orbit_eV_per_atom": -0.14, "band_gap_with_spin_orbit_eV": 0.0, "states_at_fermi_level_with_spin_orbit_per_eV_per_atom": 0.34, "dimensions_of_bonding": 3, "is_polar": false, "nearest_neighbours_Å": {"Cu–Zn": 2.54, "Ir–Zn": 2.58}, "neighbours": {"Ir": "7 Zn at 2.58 to 2.63 Å and 5 Cu (1 at 2.65, 2 at 2.73 and 2 at 2.74 Å) [cuboctahedron]", "Cu1": "8 Zn (2 at 2.58, 4 at 2.59 and 2 at 2.64 Å) and 4 Ir at 2.73 Å [cuboctahedron]", "Cu2": "6 Zn (1 at 2.54, 3 at 2.60 and 2 at 2.73 Å), 3 Cu at 2.60 Å and 3 Ir (1 at 2.65 and 2 at 2.74 Å) [cuboctahedron]", "Zn1": "6 Cu at 2.54 to 2.73 Å, 3 Ir (2 at 2.58 and 1 at 2.63 Å) and 3 Zn (1 at 2.59 and 2 at 2.77 Å) [cuboctahedron]", "Zn2": "4 Ir (1 at 2.58, 2 at 2.59 and 1 at 2.61 Å), 4 Cu (1 at 2.58, 2 at 2.59 and 1 at 2.60 Å) and 4 Zn (2 at 2.73 and 2 at 2.77 Å) [cuboctahedron]"}, "shortest_distances_of_other_pairs_Å": {"Ir–Ir": 3.86}, "lowest_mixture_of_other_formulas": [{"formula": "IrCuZn2", "space_group": "P4/mmm", "share_of_atoms": 0.889, "formation_energy_eV_per_atom": -0.231, "structure_is_from": "Alexandria"}, {"formula": "Cu", "share_of_atoms": 0.111}], "energy_above_that_mixture_meV_per_atom": 57}, "notes_on_the_results": {"notes": ["No lower state came from starting with parallel or opposed spins."]}, "run_times": {"relaxation_and_ground_state": ["The learned potential PET-MAD, first guess at the structure, which DFT may not use (9 atoms): 17 s on 4 vCPUs (AMD EPYC).", "r²SCAN single point, 5 runs (9 atoms): from 12 s (72 k-points, spin-polarised) to 15 s (320 k-points, light settings) on 4 vCPUs (AMD EPYC), summing to 70 s.", "r²SCAN single point, 9 runs: from 7 s (9 atoms, 300 k-points, spin-polarised, light settings) to 25 s (18 atoms, 150 k-points, spin-polarised, light settings) on 16 vCPUs (AMD EPYC), summing to 2.2 min.", "r²SCAN relaxation (9 atoms, 320 k-points, 7 steps): 16 s on 16 vCPUs (AMD EPYC).", "r²SCAN single point with band energies (9 atoms, 384 k-points, bands at 546 k-points): 16 s on 16 vCPUs (AMD EPYC).", "r²SCAN single point with density of states (9 atoms, 192 k-points, 1,536-point k-mesh for the density of states): 8 s on 16 vCPUs (AMD EPYC).", "r²SCAN+SOC single point with density of states (9 atoms, 192 k-points, 1,536-point k-mesh for the density of states): 51 s on 16 vCPUs (AMD EPYC).", "Together these used 65 vCPU-minutes."]}}